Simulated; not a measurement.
{"formula": "TiNbO4", "space_group": "Cm", "property": "relaxed structure and formation energy", "method": {"name": "r²SCAN", "program": "dft", "known_error": "On oxides and halides in our tests, it missed measured formation enthalpies by 0.07 eV per atom and volumes by 1% on average. Its competing phases and elements may have used any of our builds. Put on one zero, their energies agreed within 0.13 meV per atom in nine of ten, but about one magnetic run in fifty ended in another state."}, "notes": ["A learned potential took the relaxation's first steps, and DFT finished it. No distortion of lower symmetry was looked for, except any that an order of spins or orbitals brings, so the crystal may be unstable against one.", "The hull is built from a list of measured and predicted phases of these elements, in the same method. Most of those were relaxed by a learned potential and then loosely by DFT, which in a few left the potential's cell as it was.", "In our tests the cohesive energies of 22 transition metals missed by 0.4 eV per atom on average, and a compound carries its elements' errors in proportion.", "A label such as Ti1 counts that element's sites, in the structure's order.", "The formation energy is relative to ω-Ti (lower in r²SCAN than its usual form), bcc Nb and O₂ molecules.", "The relaxed crystal is itself among the listed phases, one from the Materials Project.", "Without a U, r²SCAN can turn an insulating oxide or halide with moments into a metal.", "r²SCAN can give a metal moments that are too large, or that the real one lacks, and can choose the wrong order."], "caution": "Some of these results are doubtful; see the notes after them.", "structure": {"cell": {"a": 8.993, "b": 6.694, "c": 7.334, "beta": 114.33}, "sites": [["Ti", "2a", 0, 0, 0], ["Ti", "2a", 0.0275, 0, 0.5329], ["Ti", "2a", 0.3323, 0, 0.8425], ["Nb", "2a", 0.3523, 0, 0.3507], ["Nb", "2a", 0.6706, 0, 0.6633], ["Nb", "2a", 0.6818, 0, 0.1677], ["O", "2a", 0.1077, 0, 0.8204], ["O", "2a", 0.2431, 0, 0.5444], ["O", "2a", 0.4426, 0, 0.1485], ["O", "2a", 0.5758, 0, 0.8786], ["O", "2a", 0.7692, 0, 0.4757], ["O", "2a", 0.9045, 0, 0.2134], ["O", "4b", -0.0023, 0.2838, 0.51], ["O", "4b", 0.1673, 0.2002, 0.1762], ["O", "4b", 0.3455, 0.2981, 0.8513]], "relaxed_in": "r²SCAN", "before_relaxation": {"source": "a calculated one from the Alexandria database", "space_group": "Cm", "cell": {"a": 9.046, "b": 6.799, "c": 7.396, "beta": 114.26}, "sites": [["Ti", "2a", 0, 0, 0], ["Ti", "2a", 0.0104, 0, 0.5144], ["Ti", "2a", 0.3299, 0, 0.8465], ["Nb", "2a", 0.3395, 0, 0.3472], ["Nb", "2a", 0.6725, 0, 0.6734], ["Nb", "2a", 0.6772, 0, 0.167], ["O", "2a", 0.1045, 0, 0.8065], ["O", "2a", 0.2386, 0, 0.55], ["O", "2a", 0.4384, 0, 0.1408], ["O", "2a", 0.5636, 0, 0.869], ["O", "2a", 0.7711, 0, 0.471], ["O", "2a", 0.9081, 0, 0.2117], ["O", "4b", 0.0031, 0.2913, 0.5029], ["O", "4b", 0.1666, 0.1983, 0.1721], ["O", "4b", 0.341, 0.2989, 0.8474]]}}, "values": {"formation_energy_eV_per_atom": -3.04, "energy_above_hull_meV_per_atom": 22, "cohesive_energy_eV_per_atom": 6.79, "band_gap_eV": 0.0, "states_at_fermi_level_per_eV_per_atom": 0.05, "unenhanced_sommerfeld_coefficient_mJ_per_K2_per_mol_of_atoms": 0.12, "density_g_per_cm3": 5.07, "volume_Å3_per_atom": 11.17, "magnetic_order": "antiferromagnetic", "kind_of_order_is_decided_in_this_method": true, "net_moment_μB_per_formula_unit": 0.0, "dimensions_of_bonding": 3, "is_polar": true, "nearest_neighbours_Å": {"Nb–O": 1.89, "Ti–O": 1.91}, "neighbours": {"Ti1 and Ti2": "6 O at 1.91 to 2.18 Å [TiO₆ octahedron, uneven bonds, angles 76 to 96°]", "Ti3": "6 O at 1.96 to 2.10 Å [TiO₆ octahedron, angles 81 to 96°]", "Nb1": "6 O at 1.96 to 2.11 Å [NbO₆ octahedron, angles 79 to 94°]", "Nb2": "6 O (1 at 1.92, 3 at 2.08 and 2 at 2.10 Å) [NbO₆ octahedron, angles 80 to 96°]", "Nb3": "6 O at 1.89 to 2.10 Å [NbO₆ octahedron, uneven bonds, angles 84 to 102°]", "O1": "3 Ti (2 at 1.93 and 1 at 1.96 Å)", "O2": "2 Ti at 1.91 and 1.99 Å and 1 Nb at 2.03 Å", "O3, O4, O5 and O8": "2 Nb at 1.92 to 2.11 Å and 1 Ti at 2.03 to 2.18 Å", "O6 and O9": "1 Nb at 1.89 to 2.10 Å and 2 Ti at 1.92 to 2.14 Å", "O7": "1 Ti at 1.92 Å and 2 Nb at 1.98 and 2.08 Å"}, "shortest_distances_of_other_pairs_Å": {"Ti–Ti": 2.75, "Nb–Nb": 2.84, "Ti–Nb": 2.97}, "lowest_mixture_of_other_formulas": [{"formula": "Ti15NbO32", "space_group": "P-4m2", "share_of_atoms": 0.533, "formation_energy_eV_per_atom": -3.297, "structure_is_from": "the Materials Project"}, {"formula": "NbO2", "space_group": "I4_1/a", "share_of_atoms": 0.467, "formation_energy_eV_per_atom": -2.793, "structure_is_from": "the Materials Project"}], "energy_above_that_mixture_meV_per_atom": 22}, "notes_on_the_results": {"notes": ["The states at the Fermi level are averaged over about 0.1 eV. Its bands overlap so little that this average may be what gives it most of them, so they and the Sommerfeld coefficient are only rough.", "Through its 6 O, Ti1 shares edges with 2 Nb, and corners with 5 Ti (Ti–O–Ti 130 to 138°) and 3 Nb. Through its 6 O, Ti2 shares edges with 1 Ti and 1 Nb, and corners with 2 Ti (Ti–O–Ti 130 to 133°) and 6 Nb. Through its 6 O, Ti3 shares edges with 1 Ti and 1 Nb, and corners with 3 Ti (Ti–O–Ti 137 to 138°) and 5 Nb. Through its 6 O, Nb1 shares edges with 1 Ti and 1 Nb, and corners with 5 Ti and 3 Nb (Nb–O–Nb 127 to 133°). Through its 6 O, Nb2 shares edges with 1 Ti and 1 Nb, and corners with 6 Ti and 2 Nb (Nb–O–Nb 131 to 135°). Through its 6 O, Nb3 shares edges with 2 Ti, and corners with 3 Ti and 5 Nb (Nb–O–Nb 127 to 135°).", "Another structure of this formula, one from the Materials Project in space group Cmmm, lies 2 meV per atom below the crystal, which counts as a tie, and has nearly the same volume.", "Any gap is under 0.05 eV, as the valence and conduction bands touch or nearly do."]}, "run_times": {"relaxation_and_ground_state": ["The learned potential PET-MAD, first guess at the structure, which DFT may not use (18 atoms): 14 s on 4 vCPUs (Intel Xeon).", "r²SCAN single point, 2 runs (18 atoms): 15 s (144 k-points, light settings) and 30 s (48 k-points, spin-polarised) on 4 vCPUs (Intel Xeon).", "r²SCAN single point, 17 runs: from 15 s (18 atoms, 144 k-points, spin-polarised, light settings) to 1.9 min (36 atoms, 243 k-points, spin-polarised) on 16 vCPUs (Intel Xeon), summing to 9.8 min.", "r²SCAN relaxation, 2 runs (18 atoms): 47 s (216 k-points, 13 steps) and 99 s (243 k-points, spin-polarised, 11 steps) on 16 vCPUs (Intel Xeon).", "r²SCAN single point with band energies, 2 runs (36 atoms, 243 k-points, spin-polarised): 2.0 min (bands at 45 k-points) and 4.0 min (bands at 166 k-points) on 16 vCPUs (Intel Xeon).", "Together these used 4.9 vCPU-hours."]}}